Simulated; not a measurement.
{"formula": "Rh2CuZn3", "space_group": "Cmmm", "property": "plasma frequency and Fermi velocity", "method": {"name": "r²SCAN", "program": "The DFT code and BoltzTraP2 26.3.1", "known_error": "In our tests on 28 metals, its plasma frequencies missed the measured ones by 13% in the median and were mostly too high, most of all in the magnets Fe and FeSn, at 1.7 and 2.6 times the measured."}, "notes": ["BoltzTraP2 interpolated the bands from 412 irreducible k-points. The sums over the Fermi surface are at 300 K, without spin–orbit coupling. The plasma frequency is Drude's, unscreened. All electrons are taken to have one mean free path λ, which isn't calculated. Correlations that make electrons heavier are left out."], "structure": {"cell": {"a": 4.093, "b": 12.336, "c": 3.104}, "sites": [["Rh", "4i", 0, 0.3398, 0], ["Cu", "2a", 0, 0, 0], ["Zn", "2c", 0.5, 0, 0.5], ["Zn", "4j", 0, 0.169, 0.5]], "relaxed_in": "r²SCAN", "starting_structure": "a calculated one from the Alexandria database"}, "values": {"plasma_frequency_eV": 4.78, "rms_fermi_velocity_1e5_m_per_s": 8.23, "resistivity_times_mean_free_path_1e-16_ohm_m2": 18.6, "lowest_plasma_frequency_eV": 4.45, "highest_plasma_frequency_eV": 5.0, "resistivity_times_mean_free_path_along_best_axis_1e-16_ohm_m2": 16.8, "resistivity_times_mean_free_path_along_worst_axis_1e-16_ohm_m2": 20.6}, "ground_state": {"method": "r²SCAN", "program": "dft", "energy_above_hull_meV_per_atom": 0, "magnetic_order": "none"}, "notes_on_the_results": {"notes": ["The plasma frequency is 5.00 eV along a, 4.88 along b and 4.45 along c, with a root mean square of 4.78. On their own k-mesh, these sums have 0.17 states per eV and atom at the Fermi level.", "The resistivity times λ is 16.8 × 10⁻¹⁶ Ω m² along a, 18.8 along b and 20.6 along c, with a harmonic mean of 18.6."]}, "run_times": {"this_property": ["r²SCAN single point with band energies, 2 runs (6 atoms, 560 k-points): 16 s (bands at 170 k-points) and 23 s (bands at 320 k-points) on 4 vCPUs (AMD EPYC).", "r²SCAN single point with band energies (6 atoms, 560 k-points, bands at 412 k-points): 8 s on 16 vCPUs (AMD EPYC).", "BoltzTraP2, band interpolation and Boltzmann transport, 2 runs (6 atoms, 5 bands): 10 s (170 irreducible k-points) and 11 s (412 irreducible k-points) on 4 vCPUs (Intel Xeon).", "Together these used 6.1 vCPU-minutes."]}}